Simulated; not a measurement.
{"material": "amorphous Nb₄₄Ta₂₁W₁₈Ti₁₇ oxide", "family": "optical oxide films and glasses", "design": {"base": "Nb", "second": "Ti", "second_percent": 17, "third": "Ta", "third_percent": 21, "fourth": "W", "fourth_percent": 18}, "nominal_atomic_percent": {"Nb": 12.55, "O": 71.47, "Ta": 5.99, "Ti": 4.85, "W": 5.14}, "method": "The learned potential PET-MAD-S 1.6 cooled 6 melts of about 99 atoms (starting temperature 3100 to 3800 K) at 68 to 83 K/ps, with its pressure corrected to DFT's, to 45% of their starting temperature, and then to 300 K in a few ps. r²SCAN+rVV10 then relaxed each glass's atoms and volume at 0 K. Springs kept the hot anions from pairing. So fast a quench leaves more disorder than a real glass has, and the composition may really crystallise or unmix. VASP then calculated the cells in r²SCAN+rVV10 at one k-point, without spin. A cell counts as relaxed if no force is over 0.15 eV/Å. A learned potential proposes how the ions follow a strain or a field, and directions in which it slides are pinned. That can leave one cell's modulus a fifth too high. The moduli are Voigt's averages, an upper bound. Neighbours are counted within 1.32 times the cation's usual distance to its three nearest anions, and their means are over the cations. The mean bond length averages each kind of bond's median. The formation energy is from the elements' crystals and molecules, whose runs had their own cutoff and k-meshes, with no correction. The electrons' responses are plain r²SCAN's. The spectrum is of independent electrons on a finer mesh, with the empty bands raised by HSE06's shift. Tauc's line is fitted where α is 30,000 to 200,000 per cm, and no gap is given where it ends well below the cells' lowest transitions. The index is at 633 nm, from ε∞ in a finite field, with that spectrum's dispersion.", "check_against_measurements": {"summary": "Against measurements on dense films and bulk glasses of oxides and oxynitrides, this method's mean error, and its root-mean-square error in a change, were: density 1% low and 5% (45 cases); Young's modulus 18% low and 21% (29 cases); index 1% high and 3% (34 cases); dielectric constant κ 3% low and 37% (76 cases); Tauc gap 13% low and 23% (31 cases, and 1 with no value). Over amorphous materials of all sorts, they were 1% high and 2% for 50 bond lengths, and 1% high and 13% for 53 coordination numbers. No formation energy or thermal conductivity was compared.", "properties": {"density": {"bar": "met", "least_change_taken_as_resolved": "12%"}, "Young's modulus": {"bar": "missed, with an error in a change of 21% (23% among films), against a bar of 11% and 64% for predicting no change", "least_change_taken_as_resolved": "26%"}, "refractive index": {"bar": "missed, with an error in a change of 4.1% among films, against a bar of 3.5% and 19% for predicting no change", "least_change_taken_as_resolved": "7%"}, "dielectric constant κ": {"bar": "missed, with an error in a change of 37% (45% among films), against a bar of 15% and 90% for predicting no change", "least_change_taken_as_resolved": "57%"}, "Tauc gap": {"bar": "missed, with an error in a change of 23%, against a bar of 9% and 39% for predicting no change", "least_change_taken_as_resolved": "26%"}, "mean bond length": {"bar": "missed, with an error in a change of 2.7% among films, against a bar of 2% and 22% for predicting no change", "least_change_taken_as_resolved": "4%"}, "mean coordination number": {"bar": "missed, with an error in a change of 13% (15% among films), against a bar of 10% and 69% for predicting no change", "least_change_taken_as_resolved": "17%"}}}, "density_g_per_cm3": {"mean": 4.93, "standard_error": 0.117, "cells": 6}, "youngs_modulus_gpa": {"mean": 64.707, "standard_error": 5.922, "cells": 6}, "refractive_index": {"mean": 2.068, "standard_error": 0.037, "cells": 4}, "static_dielectric_constant": {"mean": 20.564, "standard_error": 1.317, "cells": 4}, "tauc_gap_ev": {"mean": 4.101, "standard_error": 0.054, "cells": 4}, "mean_coordination": {"mean": 5.42, "standard_error": 0.078, "cells": 6}, "mean_bond_length_angstrom": {"mean": 1.924, "standard_error": 0.004, "cells": 6}, "formation_energy_ev_per_atom": {"mean": -2.805, "standard_error": 0.007, "cells": 6}, "reuss_lower_bound_on_youngs_modulus_gpa": 51.536, "neighbours": {"Nb": {"O": {"number": 5.514, "median_distance_angstrom": 1.943}}, "O": {"Nb": {"number": 0.965, "median_distance_angstrom": 1.943}, "Ta": {"number": 0.485, "median_distance_angstrom": 1.952}, "Ti": {"number": 0.359, "median_distance_angstrom": 1.91}, "W": {"number": 0.357, "median_distance_angstrom": 1.846}}, "Ta": {"O": {"number": 5.694, "median_distance_angstrom": 1.952}}, "Ti": {"O": {"number": 5.241, "median_distance_angstrom": 1.91}}, "W": {"O": {"number": 5.033, "median_distance_angstrom": 1.846}}}, "spectrum": {"note": "Near and below the gap it includes the defect states that so fast a quench leaves.", "photon_energy_ev": [3.1, 3.6, 4.1, 4.6, 5.1, 5.6, 6.1, 6.6, 7.1], "epsilon_2": [0.0, 0.0, 0.043, 0.792, 2.935, 4.997, 5.465, 5.224, 4.678]}, "notes_on_the_results": {"remarks": ["HSE06's highest filled and lowest empty levels at Γ, which may be a defect's, lie 4.14, 4.27, 3.85, 4.30 eV apart in the cells. It puts the six levels on each side of the gap 1.06 eV further apart, on average, than r²SCAN does.", "Tauc's line is fitted to the cells' mean r²SCAN spectrum of independent electrons, raised by that much, where α is 30,000 to 200,000 cm⁻¹. α first reaches 10,000 cm⁻¹ at 4.25 eV and 100,000 cm⁻¹ at 4.70 eV.", "The cells' own indices are 2.061, 2.172, 2.016, 2.021, and those cells' mean density is 4.832 g/cm³."]}, "run_times": ["melt and quench on the learned potential PET-MAD-S 1.6 (with VASP's single points, to correct its pressure), 6 runs (98 to 102 atoms): 4,265 to 7,280 s each on 4 vCPUs (AMD EPYC, Intel Xeon).", "r²SCAN+rVV10 relaxation in VASP, 6 runs (98 to 102 atoms): 757 to 4,707 s each on 16 vCPUs (AMD EPYC, Intel Xeon).", "r²SCAN response to a field in VASP, 4 runs (98 to 102 atoms): 2,577 to 5,970 s each on 16 vCPUs (AMD EPYC, Intel Xeon).", "r²SCAN response to a field in VASP (again, by damped steps, as the Born charges had missed their sum rule), 3 runs (98 to 102 atoms): 6,529 to 11,676 s each on 16 vCPUs (AMD EPYC).", "r²SCAN+rVV10 force constants in VASP, 4 runs (98 to 102 atoms): 975 to 1,585 s each on 16 vCPUs (AMD EPYC, Intel Xeon).", "r²SCAN+rVV10 elastic constants in VASP, 6 runs (98 to 102 atoms): 1,359 to 2,077 s each on 16 vCPUs (AMD EPYC, Intel Xeon).", "HSE06 levels in VASP, 4 runs (98 to 102 atoms): 283 to 361 s each on 16 vCPUs (AMD EPYC).", "r²SCAN optical spectrum in VASP, 4 runs (98 to 102 atoms): 725 to 1,164 s each on 16 vCPUs (AMD EPYC, Intel Xeon)."]}